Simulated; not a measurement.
{"formula": "Ni3Cu", "space_group": "P4/mmm", "property": "surface energy and work function", "of": {"face": "(1 0 0)", "termination": "half a plane of NiCu, with 2 Ni at 1.24 Å beneath it as cut"}, "method": {"name": "r²SCAN on a slab", "program": "dft", "known_error": "In our r²SCAN tests on four faces of Fe and Ni, work functions were 0.25 to 1.0 eV too low, and Fe's mean surface energy matched measurement; other magnets' are untested."}, "notes": ["The slab was started in the crystal's magnetic order, and no other was tried at the face.", "The surface stress is rough: in our test on one face of a metal, it went from 0.8 to 1.9 N/m with the mesh and the thickness.", "The moments are sizes, for each element's outermost atoms, however deep those lie. Each is within a sphere whose radius is about 0.4 of its atom's shortest bond, so a change in that bond at the face changes the value by that alone.", "The cut leaves half of one plane on each side, and a face that ends in a whole plane can have very different values.", "The cut breaks 40.4 Ni–Ni (2.44 to 2.47 Å), 23.1 Ni–Cu (2.51 Å) and 5.8 Cu–Cu (2.47 Å) bonds per nm², for the two new faces together.", "The slab is bare and stoichiometric. A learned potential (PET-OMat) chose its cut and starting positions, from which r²SCAN relaxed it. A reconstruction may have been missed, and no other thickness was tried.", "The remaining notes are on the crystal's structure and ground state.", "r²SCAN can give a metal moments that are too large, or that the real one lacks, and can choose the wrong order."], "caution": "The crystal's structure or ground state is in some doubt; see the notes after the results.", "values": {"surface_energy_J_per_m2": 2.39, "work_function_eV": 4.47, "tensile_surface_stress_averaged_over_directions_N_per_m": 1.6, "outer_atoms_move_out_from_slab_middle_A": {"Ni": -0.12, "Cu": -0.08}, "moment_within_spheres_of_topmost_atoms_μB": {"Ni": 0.95}, "their_moment_within_spheres_in_the_crystal_μB": {"Ni": 0.82}}, "structure": {"cell": {"a": 2.475, "c": 7.004}, "sites": [["Ni", "1a", 0, 0, 0], ["Ni", "2h", 0.5, 0.5, 0.2427], ["Cu", "1b", 0, 0, 0.5]], "relaxed_in": "r²SCAN", "starting_structure": "a calculated one from the Alexandria database", "slab": {"atoms": 40, "thickness_A": 12.4, "surface_cell": {"a": 2.47, "b": 14.01, "gamma": 90.0}}}, "ground_state": {"method": "r²SCAN", "program": "dft", "energy_above_hull_meV_per_atom": 32, "magnetic_order": "antiferromagnetic", "kind_of_order_is_decided_in_this_method": false}, "notes_on_the_results": {"notes": ["Another cut of this face gives 2.38 J/m², as the mean of its two sides.", "Another cut of this face gives 2.37 J/m².", "The remaining notes are on the crystal's structure and ground state.", "Another structure of this formula, one from Alexandria in space group R-3m, lies 6 meV per atom below the crystal.", "The magnetic order is undecided, since the lowest states are too close to rank with confidence."]}, "run_times": {"this_property": ["The learned potential PET-OMat, first guess at the structure, which DFT may not use (8 atoms): 9 s on 4 vCPUs (AMD EPYC).", "The learned potential PET-OMat, screening and relaxations of candidate slabs, 3 runs (at most 96 atoms): from 21 s (1 face) to 73 s (14 faces) on 16 vCPUs, summing to 2.1 min.", "r²SCAN relaxation in a fixed cell, 5 runs (spin-polarised, cell with vacuum): from 19 s (8 atoms, 225 k-points, 4 steps) to 7.0 min (40 atoms, 45 k-points, 5 steps) on 16 vCPUs (AMD EPYC), summing to 14 min.", "r²SCAN single point, 7 runs (spin-polarised): from 23 s (8 atoms, 2,420 k-points) to 5.7 min (40 atoms, 88 k-points, cell with vacuum) on 16 vCPUs (AMD EPYC), summing to 21 min.", "r²SCAN single point (8 atoms, 484 k-points, spin-polarised, cell with vacuum): 43 s on 4 vCPUs (AMD EPYC).", "Together these used 10 vCPU-hours.", "These runs were for 5 cuts of its faces together."]}}